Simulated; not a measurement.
{"formula": "CuZrF6", "space_group": "C2/m", "property": "lattice thermal conductivity", "of": {"temperature_K": 300}, "method": {"name": "harmonic phonons by finite displacements in r²SCAN", "program": "Our DFT code for the forces and phonopy 4.13 for the interpolation, with our own scripts for the force constants and sums", "known_error": "In our tests of r²SCAN, 11 of 136 crystals with a measured structure had an imaginary mode, and in 7 crystals whose lowest mode was at 20i to 73i cm⁻¹, VASP's lay within 9 cm⁻¹ of it."}, "notes": ["Its magnetic state has less symmetry than its space group, as has any distortion that comes with it, which can split modes, and where it makes two kinds of one named point, the softer is listed.", "Wavevectors q are in the reciprocal axes of the conventional cell.", "The remaining notes are on the crystal's structure and ground state.", "r²SCAN can choose the wrong magnetic order, or give one to a crystal that really has none."], "caution": "Some of these results are doubtful; see the notes after them.", "values": {"conductivity_W_per_m_K": null}, "structure": {"cell": {"a": 7.774, "b": 7.913, "c": 5.615, "beta": 132.8}, "sites": [["Cu", "2a", 0, 0, 0], ["Zr", "2b", 0, 0.5, 0], ["F", "4g", 0, 0.2441, 0], ["F", "4i", 0.2012, 0, 0.9163], ["F", "4i", 0.3082, 0, 0.5251]], "relaxed_in": "r²SCAN", "starting_structure": "a calculated one from the Materials Project"}, "ground_state": {"method": "r²SCAN", "program": "our DFT code", "energy_above_hull_meV_per_atom": 49, "magnetic_order": "antiferromagnetic"}, "notes_on_the_results": {"notes": ["No conductivity was calculated, since the Boltzmann equation needs every phonon to be real.", "There are imaginary modes at 7 of the 8 wavevectors that were calculated. The lowest calculated mode is 37i cm⁻¹ at q = (0, 0, 1/2). It has 100% of its kinetic energy on F. F moves furthest. So the crystal would distort at 0 K, unless zero-point motion prevents it. Heat can make such a structure stable, which harmonic phonons can't show.", "The remaining notes are on the crystal's structure and ground state.", "Started from a learned potential's guess instead, DFT relaxes the crystal into another form, with space group P-1 and 14.32 Å³ per atom, which is 5 meV per atom lower.", "Without a U, the gap in r²SCAN of a compound with moments on an open d shell can be several times too narrow."]}, "run_times": {"this_property": ["Our DFT code, r²SCAN single point, 124 runs (spin-polarised): from 13 s (16 atoms, 96 k-points) to 55 s (32 atoms, 48 k-points) on 16 vCPUs (AMD EPYC), summing to 78 min.", "Our DFT code, PBEsol+U single point, 4 runs (16 atoms, spin-polarised): from 8 s to 15 s (both of those: 24 k-points, light settings) on 4 vCPUs (AMD EPYC), summing to 52 s.", "Our DFT code, PBEsol+U single point (16 atoms, 168 k-points, spin-polarised): 19 s on 16 vCPUs (AMD EPYC).", "Our DFT code, PBEsol+U search for the lowest filling of the orbitals, 2 runs (16 atoms, 12 k-points, spin-polarised, light settings): 7 to 27 s each on 4 vCPUs (AMD EPYC).", "Our DFT code, PBEsol+U relaxation (16 atoms, 32 k-points, spin-polarised, 12 steps): 23 s on 16 vCPUs (AMD EPYC).", "Our DFT code, PBEsol+U single point with band energies, 2 runs (16 atoms, 168 k-points, spin-polarised): 21 s (bands at 144 k-points) and 29 s (bands at 73 k-points) on 16 vCPUs (AMD EPYC).", "Our DFT code, PBEsol+U DFPT permittivity and Born charges with their ground state (16 atoms, 40 k-points, further k-points of its own for the field's response, spin-polarised): 50 s on 16 vCPUs (AMD EPYC).", "phonopy, phonon spectrum and thermal properties from given force constants (8 atoms): 3 s on 4 vCPUs (Intel Xeon).", "phonopy, phonon density of states from given force constants (8 atoms): 2 s on 4 vCPUs (Intel Xeon).", "Together these used 22 vCPU-hours."]}}